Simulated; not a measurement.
{"formula": "AgZr4Se8", "space_group": "R-3m", "property": "relaxed structure and formation energy", "method": {"name": "r²SCAN+rVV10", "program": "dft"}, "notes": ["A learned potential took the relaxation's first steps, and DFT finished it. No distortion of lower symmetry was looked for, except any that an order of spins or orbitals brings, so the crystal may be unstable against one.", "The hull is built from a list of measured and predicted phases of these elements, in the same method. Most of those were relaxed by a learned potential and then loosely by DFT, which in a few left the potential's cell as it was.", "In our tests the cohesive energies of 22 transition metals missed by 0.4 eV per atom on average, and a compound carries its elements' errors in proportion.", "The states at the Fermi level are averaged over about 0.1 eV.", "A label such as Zr1 counts that element's sites, in the structure's order.", "The formation energy is relative to fcc Ag, ω-Zr (lower in r²SCAN+rVV10 than its usual form) and trigonal Se.", "Our list of phases has no other structure of this formula, so none was compared."], "values": {"formation_energy_eV_per_atom": -1.384, "energy_above_hull_meV_per_atom": 65, "cohesive_energy_eV_per_atom": 5.13, "band_gap_eV": 0.0, "states_at_fermi_level_per_eV_per_atom": 0.38, "unenhanced_sommerfeld_coefficient_mJ_per_K2_per_mol_of_atoms": 0.9, "density_g_per_cm3": 5.56, "volume_Å3_per_atom": 25.37, "magnetic_order": "none", "dimensions_of_bonding": 3, "is_polar": false, "nearest_neighbours_Å": {"Zr–Se": 2.69, "Ag–Se": 2.81}, "neighbours": {"Ag": "6 Se at 2.81 Å [AgSe₆ octahedron, angles 86 to 94°]", "Zr1": "6 Se at 2.69 Å [ZrSe₆ octahedron]", "Zr2": "6 Se (2 at 2.70 and 4 at 2.71 Å) [ZrSe₆ octahedron]", "Se1": "3 Zr at 2.70 Å", "Se2": "3 Zr (1 at 2.69 and 2 at 2.71 Å) and 1 Ag at 2.81 Å"}, "shortest_distances_of_other_pairs_Å": {"Zr–Zr": 3.78, "Ag–Zr": 3.98}, "lowest_mixture_of_other_formulas": [{"formula": "ZrSe2", "space_group": "P-3m1", "share_of_atoms": 0.923, "formation_energy_eV_per_atom": -1.57, "structure_is_from": "the Materials Project"}, {"formula": "Ag", "share_of_atoms": 0.077}], "energy_above_that_mixture_meV_per_atom": 65}, "structure": {"cell": {"a": 7.566, "c": 19.961}, "sites": [["Ag", "3a", 0, 0, 0], ["Zr", "3b", 0, 0, 0.5], ["Zr", "9d", 0.5, 0, 0.5], ["Se", "6c", 0, 0, 0.2461], ["Se", "18h", 0.1649, 0.8351, 0.5799]], "relaxed_in": "r²SCAN+rVV10", "before_relaxation": {"source": "a calculated one from the Alexandria database", "space_group": "R-3m", "cell": {"a": 7.574, "c": 21}, "sites": [["Ag", "3a", 0, 0, 0], ["Zr", "3b", 0, 0, 0.5], ["Zr", "9d", 0.5, 0, 0.5], ["Se", "6c", 0, 0, 0.2432], ["Se", "18h", 0.1659, 0.8341, 0.5774]]}}, "notes_on_the_results": {"notes": ["Through its 6 Se, Ag shares edges with 6 Zr, and corners with 6 Zr. Through its 6 Se, Zr1 shares edges with 6 Zr, and corners with 6 Ag. Through its 6 Se, Zr2 shares edges with 2 Ag and 6 Zr.", "No lower state came from starting with parallel spins.", "Its Fermi level lies about 0.4 eV above a gap of about 0.4 eV, with 1 electron between them for every 13 atoms."], "on_the_method": {"known_error": "On compounds with a large volume per atom in our tests, it missed measured formation enthalpies by 0.06 eV per atom and volumes by 1.7% on average. Its competing phases and elements may have used any of our builds. Put on one zero, their energies agreed within 0.13 meV per atom in nine of ten, but about one magnetic run in fifty ended in another state."}}, "run_times": {"relaxation_and_ground_state": ["The learned potential PET-MAD, first guess at the structure, which DFT may not use (13 atoms): 11 s on 4 vCPUs (Intel Xeon).", "r²SCAN+rVV10 single point, 2 runs (13 atoms): 10 s (3×3×3 k-mesh, spin-polarised) and 16 s (100 k-points, light settings) on 4 vCPUs.", "r²SCAN+rVV10 single point, 3 runs (13 atoms): from 5 s (100 k-points, spin-polarised, light settings) to 14 s (320 k-points) on 16 vCPUs, summing to 31 s.", "r²SCAN+rVV10 relaxation (13 atoms, 5×5×5 k-mesh, 6 steps): 14 s on 16 vCPUs (AMD EPYC).", "r²SCAN+rVV10 single point with band energies (13 atoms, 162 k-points, bands at 101 k-points): 21 s on 16 vCPUs (Intel Xeon).", "Together these used 20 vCPU-minutes."]}}